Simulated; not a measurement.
{"formula": "TlInSe2", "space_group": "I4/mcm", "property": "Seebeck coefficient against doping and temperature", "of": {"carriers": "electrons"}, "method": {"name": "Boltzmann equation at a constant relaxation time, on r²SCAN's bands with spin–orbit coupling and without rVV10", "program": "The DFT code and BoltzTraP2 26.3.1", "known_error": "In our tests on 18 doped crystals with gaps under 1 eV in r²SCAN, it missed 76 measured coefficients by 24 μV/K in the median, and nine in ten by under 100."}, "notes": ["BoltzTraP2 interpolated the bands from 82 k-points that symmetry leaves distinct, and misses further points near the edges by about 1 meV.", "Each mass is that of one parabolic band with as many electrons and the same conductivity or Seebeck coefficient. Those are of the electrons alone, and count the undoped crystal's own among them.", "The values without an axis are for grains of all orientations side by side.", "While one sign of carrier conducts, the coefficient depends on how the relaxation time changes with energy, and not on its length. The second set of values has scattering in proportion to the density of states, which in doped crystals missed measurements by more, nearly always falling short, and sometimes had the wrong sign.", "Doping only moves the Fermi level in the static crystal's bands, which is crude at 10²¹ per cm³. Phonon drag and polarons are left out, and whether the crystal can be so doped or so heated isn't calculated.", "The remaining notes are on the crystal's structure and ground state.", "Without spin–orbit coupling, a narrow gap in r²SCAN+rVV10 of a compound of Sb, Te, Hg or Tl can be too wide as well as too narrow.", "With spin–orbit coupling a gap in r²SCAN+rVV10 is usually too narrow, so it needn't be nearer the real one than the gap without."], "caution": "Some of these results are doubtful; see the notes after them.", "structure": {"cell": {"a": 8.06, "c": 6.858}, "sites": [["Tl", "4a", 0, 0, 0.25], ["In", "4b", 0, 0.5, 0.25], ["Se", "8h", 0.1736, 0.6736, 0]], "relaxed_in": "r²SCAN+rVV10", "starting_structure": "a measured one from the Crystallography Open Database"}, "values": {"net_doping_per_cm3": [1e+18, 1e+19, 1e+20, 1e+21], "seebeck_coefficient_microvolt_per_K": {"300 K": [-398, -209, -76, null], "600 K": [-500, -306, -140, null], "900 K": [-383, -366, -188, null]}, "seebeck_coefficient_with_scattering_by_density_of_states_microvolt_per_K": {"300 K": [-344, -160, -41, null], "600 K": [-437, -245, -90, null], "900 K": [-353, -300, -130, null]}, "seebeck_coefficient_by_axis_microvolt_per_K": {"a": {"300 K": [-391, -202, -68, null], "600 K": [-487, -294, -129, null], "900 K": [-295, -352, -179, null]}, "c": {"300 K": [-409, -220, -86, null], "600 K": [-517, -323, -152, null], "900 K": [-510, -382, -197, null]}}, "conductivity_over_relaxation_time_1e18_per_ohm_m_s": {"300 K": [0.059, 0.58, 5.6, null], "600 K": [0.057, 0.57, 5.6, null], "900 K": [0.079, 0.57, 5.6, null]}, "conductivity_over_relaxation_time_by_axis_1e18_per_ohm_m_s": {"a": {"300 K": [0.055, 0.54, 4.6, null], "600 K": [0.05, 0.49, 4.5, null], "900 K": [0.07, 0.46, 4.4, null]}, "c": {"300 K": [0.066, 0.67, 7.6, null], "600 K": [0.072, 0.73, 7.9, null], "900 K": [0.097, 0.78, 8.1, null]}}, "undoped_seebeck_coefficient_microvolt_per_K": {"600 K": -20, "900 K": -41}, "undoped_seebeck_coefficient_with_scattering_by_density_of_states_microvolt_per_K": {"600 K": -106, "900 K": -81}, "undoped_seebeck_coefficient_by_axis_microvolt_per_K": {"a": {"600 K": 156, "900 K": 106}, "c": {"600 K": -495, "900 K": -384}}, "undoped_conductivity_over_relaxation_time_1e18_per_ohm_m_s": {"600 K": 0.0028, "900 K": 0.054}, "undoped_conductivity_over_relaxation_time_by_axis_1e18_per_ohm_m_s": {"a": {"600 K": 0.0031, "900 K": 0.056}, "c": {"600 K": 0.0023, "900 K": 0.048}}, "undoped_carriers_of_each_sign_per_cm3": {"600 K": 2.5e+16, "900 K": 5e+17}, "fermi_level_above_the_conduction_band_bottom_eV": {"300 K": [-0.05, 0.02, 0.15, null], "600 K": [-0.17, -0.04, 0.13, null], "900 K": [-0.29, -0.12, 0.1, null]}, "conductivity_mass_in_electron_masses": {"300 K": [0.48, 0.48, 0.5, null], "600 K": [0.49, 0.49, 0.5, null], "900 K": [0.5, 0.5, 0.5, null]}, "seebeck_mass_in_electron_masses": {"300 K": [0.48, 0.48, 0.56, null], "600 K": [0.53, 0.54, 0.6, null], "900 K": [0.58, 0.58, 0.62, null]}, "highest_power_factor_over_relaxation_time_1e10_W_per_m_K2_s": {"300 K": 3.5, "600 K": 12, "900 K": 23}, "doping_at_that_power_factor_per_cm3": {"300 K": 2e+20, "600 K": 2e+20, "900 K": 3e+20}, "seebeck_coefficient_at_that_power_factor_microvolt_per_K": {"300 K": -52, "600 K": -94, "900 K": -115}, "with_a_coefficient_of_at_least_100_microvolt_per_K": {"highest_power_factor_over_relaxation_time_1e10_W_per_m_K2_s": {"300 K": 3.1, "600 K": 12}, "doping_at_that_power_factor_per_cm3": {"300 K": 5e+19, "600 K": 2e+20}, "seebeck_coefficient_at_that_power_factor_microvolt_per_K": {"300 K": -100, "600 K": -102}}, "gap_of_these_bands_eV": 0.73}, "ground_state": {"method": "r²SCAN+rVV10", "program": "dft", "energy_above_hull_meV_per_atom": 0, "magnetic_order": "none"}, "notes_on_the_results": {"notes": ["The undoped crystal's own electrons and holes change the coefficient by 10 μV/K or more up to 10¹⁸ per cm³ at 900 K, and the second set's often at heavier doping and lower temperature too. Those values hang on the gap, and on giving electrons and holes the same relaxation time. r²SCAN usually makes a gap too narrow. HSE06 gives these bands a gap of 0.89 eV.", "The bands have a gap of 0.73 eV, against a gap of 0.95 eV without spin–orbit coupling.", "Within 0.3 eV of their bottom, the conduction bands have minima at the zone-boundary point k = (1, 0, 0) (one valley). Here k is in the reciprocal axes of the conventional cell. Valleys with a barrier of under 15 meV between them count as one.", "The undoped values hang on the gap, and the coefficient above all on the assumption that electrons and holes have the same relaxation time. At 600 K they hold only for a perfect crystal, since a real one's defects can outnumber so few carriers. At 300 K the gap is too wide for the sums to give them.", "A null Seebeck coefficient at one doping is where the Fermi level would lie over 0.5 eV beyond the gap, which wasn't calculated.", "The highest power factor is sought among the dopings of 10¹⁷ to 10²¹ per cm³ that give the coefficient the carriers' own sign, and leave the Fermi level within 0.5 eV of the gap. At 300 and 600 K its coefficient is under 100 μV/K in size, so the carriers' own conduction of heat would leave a poor thermoelectric."]}, "run_times": {"this_property": ["r²SCAN single point, 2 runs (8 atoms): 4 s (45 k-points) and 6 s (192 k-points) on 4 vCPUs (AMD EPYC).", "r²SCAN single point with band energies, 2 runs (8 atoms, 5×5×5 k-mesh): 4 s (bands at 3 k-points) and 15 s (bands at 59 k-points) on 4 vCPUs (AMD EPYC).", "r²SCAN+SOC single point with band energies, 3 runs (8 atoms, 5×5×5 k-mesh): from 8 s (bands at 27 k-points) to 14 s (bands at 48 k-points) on 16 vCPUs (AMD EPYC), summing to 35 s.", "BoltzTraP2, band interpolation and Boltzmann transport (8 atoms, 5 bands, 82 irreducible k-points): 4 s on 4 vCPUs (AMD EPYC).", "BoltzTraP2, band interpolation and search for valleys (8 atoms, 5 bands, 82 irreducible k-points): 2 s on 4 vCPUs (AMD EPYC).", "Together these used 12 vCPU-minutes."]}}